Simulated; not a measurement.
{"material": "Cr(110) on VSi-ended V₃Si(001) (A15 structure)", "family": "metal films on silicides and a germanide", "design": {"metal": "Cr(110)", "substrate": "V3Si(001):VSi"}, "interface": "Cr(110) on VSi-ended V₃Si(001) (A15 structure)", "metal_structure": "bcc", "model": "A clean film on a clean face, at 0 K. It is strained to a common cell with at least six of its atoms to a layer, and never to a smaller one or a multiple of that, even where the two lattices match, so it usually meets the face at many different sites. The work of adhesion is the work to part them, or twice the metal's surface energy if that is less. The contact angle follows from it by the Young–Dupré equation.", "method": "r²SCAN+rVV10 with PAW at 450 eV, in our DFT code. The learned potential PET-MAD searched for the face's reconstruction and the film's placing, and DFT relaxed the lowest that it found, with the ceramic's lower half held and the film's outer layers rigid. There is no dipole correction. Each material's crystal and surface energy, and an insulator's band edges, were calculated once beforehand, and aren't among this design's timed runs.", "check_against_measurements": {"summary": "No measurement of wetting was found for these crystals, so the values are unchecked. On insulating oxides and halides, the same method's changes were 0.73 J/m² off, against 0.84 for predicting none.", "properties": {}}, "warnings": ["This face's ending names its highest atoms, or an ionic crystal's highest cation, which needn't make up its whole outer plane.", "This method makes chromium far too magnetic, with 2.4 to 2.8 μB inside test films and a lattice constant of 2.945 Å in our DFT code, and 2.7 μB and 2.950 Å for the crystal in VASP, against a measured 0.62 μB and 2.884 Å (as quoted by Harris-Lee et al. 2021, arXiv:2103.02532). Held nonmagnetic, in cells of other strains, its surface energy was a quarter higher, and its work to part about 0.1 J/m² higher on three oxides and 1.0 higher on one nitride. So its values needn't be real chromium's.", "The pair was screened for reactions by a potential with no spin, which can miss this metal's."], "caution": "Some of these results are doubtful; see the notes after them.", "work_of_adhesion_J_per_m2": 4.38, "work_to_part_J_per_m2": 4.38, "work_to_part_before_sides_relax_J_per_m2": 4.62, "work_to_part_by_PET_MAD_J_per_m2": 5.07, "contact_angle_degrees": 67, "metal_surface_energy_J_per_m2": 3.13, "ceramic_surface_energy_mean_of_both_faces_J_per_m2": 2.97, "first_layer_above_highest_ceramic_atom_angstrom": 2.12, "first_layer_to_nearest_ceramic_atom": {"Cr–V": {"least_angstrom": 2.44, "mean_angstrom": 2.67}, "Cr–Si": {"least_angstrom": 2.52, "mean_angstrom": 2.88}}, "in_the_top_angstrom_of_a_cell_of_the_bare_face": "1 Si and 3 V", "area_angstrom2": 130.8, "film_principal_strains": [0.0633, 0.0025], "angle_as_laid_between_film_shortest_in_plane_bond_and_face_shortest_repeat_degrees": 10.3, "k_mesh": [3, 2, 1], "crystals": ["V₃Si is indexed in Pm-3n, with a = 4.668 Å, as DFT relaxed it. It started from the Crystallography Open Database's entry 2300555, which PET-MAD relaxed first."], "structure_relaxed_by_PET_MAD": {"cell_angstrom": [[4.668, 9.337, 0.0], [-9.337, 9.337, 0.0], [0.0, 0.0, 26.893]], "elements": ["V", "V", "V", "V", "V", "V", "V", "V", "V", "V", "V", "V", "Si", "Si", "Si", "Si", "Si", "Si", "V", "V", "V", "V", "V", "V", "V", "V", "V", "V", "V", "V", "V", "V", "V", "V", "V", "V", "Si", "Si", "Si", "Si", "Si", "Si", "V", "V", "V", "V", "V", "V", "V", "V", "V", "V", "V", "V", "V", "V", "V", "V", "V", "V", "Si", "Si", "Si", "Si", "Si", "Si", "V", "V", "V", "V", "V", "V", "V", "V", "V", "V", "V", "V", "V", "V", "V", "V", "V", "V", "Si", "Si", "Si", "Si", "Si", "Si", "V", "V", "V", "V", "V", "V", "Cr", "Cr", "Cr", "Cr", "Cr", "Cr", "Cr", "Cr", "Cr", "Cr", "Cr", "Cr", "Cr", "Cr", "Cr", "Cr", "Cr", "Cr", "Cr", "Cr", "Cr", "Cr", "Cr", "Cr", "Cr", "Cr", "Cr", "Cr", "Cr", "Cr", "Cr", "Cr", "Cr", "Cr", "Cr", "Cr", "Cr", "Cr", "Cr", "Cr", "Cr", "Cr", "Cr", "Cr", "Cr", "Cr", "Cr", "Cr", "Cr", "Cr", "Cr", "Cr", "Cr", "Cr", "Cr", "Cr", "Cr", "Cr", "Cr", "Cr", "Cr", "Cr", "Cr", "Cr", "Cr", "Cr", "Cr", "Cr", "Cr", "Cr", "Cr", "Cr", "Cr", "Cr", "Cr", "Cr", "Cr", "Cr", "Cr", "Cr"], "positions_angstrom": [[2.298, 10.406, 13.488], [-2.31, 5.787, 13.589], [-2.313, 10.534, 13.609], [-2.264, 15.244, 13.556], [-7.001, 10.597, 13.588], [2.234, 5.79, 13.405], [-2.399, 3.432, 13.557], [-2.337, 8.142, 13.611], [-2.359, 12.894, 13.587], [-6.944, 8.268, 13.47], [-6.907, 12.88, 13.413], [2.337, 8.077, 13.59], [0.001, 14.0, 13.556], [-4.656, 9.319, 13.539], [-4.684, 14.01, 13.495], [4.676, 9.339, 13.469], [0.009, 4.673, 13.494], [0.002, 9.353, 13.545], [-0.006, 11.66, 12.519], [-4.653, 7.013, 12.521], [-4.652, 11.693, 12.546], [-4.652, 16.347, 12.673], [-0.008, 2.329, 12.662], [-0.012, 6.984, 12.534], [-3.501, 4.666, 11.26], [-3.489, 9.338, 11.256], [-3.488, 14.014, 11.244], [-8.165, 9.343, 11.229], [1.164, 4.663, 11.219], [1.162, 9.331, 11.25], [-1.176, 4.66, 11.241], [-1.169, 9.337, 11.262], [-1.161, 14.008, 11.261], [-5.822, 9.342, 11.25], [-5.828, 14.008, 11.222], [3.504, 9.33, 11.232], [2.338, 11.662, 11.257], [-2.332, 6.998, 11.282], [-2.332, 11.677, 11.283], [-2.334, 16.345, 11.252], [-7.008, 11.655, 11.23], [2.344, 7.019, 11.228], [-0.005, 11.67, 10.122], [-4.655, 7.006, 10.122], [-4.653, 11.674, 10.13], [-4.656, 16.344, 10.146], [-0.006, 2.331, 10.144], [-0.01, 7.002, 10.125], [2.334, 10.504, 8.934], [-2.334, 5.836, 8.934], [-2.334, 10.504, 8.934], [-2.334, 15.172, 8.934], [-7.003, 10.504, 8.934], [2.334, 5.836, 8.934], [-2.334, 3.501, 8.934], [-2.334, 8.17, 8.934], [-2.334, 12.838, 8.934], [-7.003, 8.17, 8.934], [-7.003, 12.838, 8.934], [2.334, 8.17, 8.934], [-4.668, 4.668, 8.934], [-4.668, 9.337, 8.934], [-4.668, 14.005, 8.934], [0.0, 0.0, 8.934], [0.0, 4.668, 8.934], [0.0, 9.337, 8.934], [-0.0, 11.671, 7.685], [-4.668, 7.002, 7.685], [-4.668, 11.671, 7.685], [-4.668, 16.339, 7.685], [-0.0, 2.334, 7.685], [-0.0, 7.002, 7.685], [-3.548, 4.669, 6.643], [-3.548, 9.337, 6.643], [-3.548, 14.006, 6.643], [-8.217, 9.337, 6.643], [1.12, 4.669, 6.643], [1.12, 9.337, 6.643], [-1.12, 4.668, 6.643], [-1.12, 9.336, 6.643], [-1.12, 14.005, 6.643], [-5.788, 9.336, 6.643], [-5.788, 14.005, 6.643], [3.548, 9.336, 6.643], [-2.334, 2.334, 6.595], [-2.334, 7.002, 6.595], [-2.334, 11.671, 6.595], [-7.002, 7.002, 6.595], [-7.002, 11.671, 6.595], [2.334, 7.002, 6.595], [0.0, 11.671, 5.5], [-4.668, 7.002, 5.5], [-4.668, 11.671, 5.5], [-4.668, 16.339, 5.5], [0.0, 2.334, 5.5], [0.0, 7.002, 5.5], [1.14, 18.829, 15.662], [-1.274, 14.222, 15.636], [-0.214, 21.569, 15.248], [-2.675, 16.906, 15.61], [-6.22, 14.96, 15.47], [-4.078, 19.88, 15.495], [-7.953, 18.237, 15.592], [-5.618, 22.744, 15.595], [0.082, 11.514, 15.161], [2.442, 16.167, 15.714], [-1.14, 9.214, 15.666], [1.274, 13.824, 15.643], [-2.444, 11.876, 15.711], [-0.075, 16.522, 15.162], [-3.72, 14.641, 15.587], [-1.376, 19.136, 15.58], [-5.269, 17.502, 15.501], [-3.114, 22.454, 15.478], [-6.674, 20.491, 15.622], [-4.464, 25.165, 15.219], [-1.722, 10.539, 17.477], [0.571, 15.188, 17.436], [-3.185, 13.318, 17.451], [-0.809, 17.934, 17.419], [-4.601, 16.15, 17.415], [-2.204, 20.81, 17.356], [-5.932, 18.873, 17.387], [-3.63, 23.678, 17.363], [-7.388, 21.713, 17.445], [-4.984, 26.395, 17.422], [1.711, 17.516, 17.476], [-0.58, 12.859, 17.434], [0.306, 20.327, 17.417], [-1.963, 15.687, 17.441], [-5.708, 13.704, 17.361], [-3.414, 18.522, 17.38], [-7.143, 16.577, 17.361], [-4.741, 21.238, 17.411], [-8.534, 19.446, 17.424], [-6.154, 24.068, 17.453], [1.044, 18.924, 19.311], [-1.29, 14.256, 19.311], [-0.356, 21.725, 19.311], [-2.69, 17.057, 19.311], [-6.425, 15.189, 19.311], [-4.091, 19.858, 19.311], [-7.826, 17.99, 19.311], [-5.492, 22.659, 19.311], [0.111, 11.455, 19.311], [2.445, 16.123, 19.311], [-1.056, 9.12, 19.311], [1.278, 13.789, 19.311], [-2.457, 11.921, 19.311], [-0.123, 16.59, 19.311], [-3.858, 14.722, 19.311], [-1.523, 19.391, 19.311], [-5.258, 17.524, 19.311], [-2.924, 22.192, 19.311], [-6.659, 20.325, 19.311], [-4.324, 24.993, 19.311], [-1.757, 10.521, 21.393], [0.577, 15.189, 21.393], [-3.157, 13.322, 21.393], [-0.823, 17.99, 21.393], [-4.558, 16.123, 21.393], [-2.224, 20.792, 21.393], [-5.958, 18.924, 21.393], [-3.624, 23.592, 21.393], [-7.359, 21.725, 21.393], [-5.025, 26.394, 21.393], [1.744, 17.524, 21.393], [-0.59, 12.855, 21.393], [0.344, 20.325, 21.393], [-1.99, 15.656, 21.393], [-5.725, 13.789, 21.393], [-3.391, 18.457, 21.393], [-7.126, 16.59, 21.393], [-4.791, 21.258, 21.393], [-8.526, 19.391, 21.393], [-6.192, 24.059, 21.393]]}, "structure_relaxed_by_DFT": {"cell_angstrom": [[4.668, 9.337, 0.0], [-9.337, 9.337, 0.0], [0.0, 0.0, 26.893]], "elements": ["V", "V", "V", "V", "V", "V", "V", "V", "V", "V", "V", "V", "Si", "Si", "Si", "Si", "Si", "Si", "V", "V", "V", "V", "V", "V", "V", "V", "V", "V", "V", "V", "V", "V", "V", "V", "V", "V", "Si", "Si", "Si", "Si", "Si", "Si", "V", "V", "V", "V", "V", "V", "V", "V", "V", "V", "V", "V", "V", "V", "V", "V", "V", "V", "Si", "Si", "Si", "Si", "Si", "Si", "V", "V", "V", "V", "V", "V", "V", "V", "V", "V", "V", "V", "V", "V", "V", "V", "V", "V", "Si", "Si", "Si", "Si", "Si", "Si", "V", "V", "V", "V", "V", "V", "Cr", "Cr", "Cr", "Cr", "Cr", "Cr", "Cr", "Cr", "Cr", "Cr", "Cr", "Cr", "Cr", "Cr", "Cr", "Cr", "Cr", "Cr", "Cr", "Cr", "Cr", "Cr", "Cr", "Cr", "Cr", "Cr", "Cr", "Cr", "Cr", "Cr", "Cr", "Cr", "Cr", "Cr", "Cr", "Cr", "Cr", "Cr", "Cr", "Cr", "Cr", "Cr", "Cr", "Cr", "Cr", "Cr", "Cr", "Cr", "Cr", "Cr", "Cr", "Cr", "Cr", "Cr", "Cr", "Cr", "Cr", "Cr", "Cr", "Cr", "Cr", "Cr", "Cr", "Cr", "Cr", "Cr", "Cr", "Cr", "Cr", "Cr", "Cr", "Cr", "Cr", "Cr", "Cr", "Cr", "Cr", "Cr", "Cr", "Cr"], "positions_angstrom": [[2.322, 10.422, 13.496], [-2.309, 5.791, 13.581], [-2.292, 10.532, 13.585], [-2.289, 15.257, 13.557], [-7.007, 10.578, 13.484], [2.273, 5.806, 13.408], [-2.38, 3.419, 13.559], [-2.375, 8.148, 13.586], [-2.36, 12.888, 13.578], [-6.984, 8.251, 13.489], [-6.945, 12.862, 13.408], [2.336, 8.091, 13.492], [-0.0, 14.003, 13.564], [-4.668, 9.316, 13.542], [-4.676, 14.007, 13.494], [4.67, 9.337, 13.434], [0.005, 4.668, 13.498], [0.002, 9.358, 13.544], [0.002, 11.664, 12.506], [-4.67, 7.01, 12.507], [-4.664, 11.685, 12.523], [-4.666, 16.347, 12.572], [-0.002, 2.326, 12.567], [-0.005, 6.99, 12.521], [-3.506, 4.668, 11.264], [-3.493, 9.346, 11.261], [-3.485, 14.014, 11.24], [-8.162, 9.336, 11.219], [1.161, 4.664, 11.233], [1.156, 9.34, 11.249], [-1.184, 4.659, 11.241], [-1.174, 9.329, 11.262], [-1.161, 14.006, 11.263], [-5.824, 9.334, 11.249], [-5.83, 14.01, 11.231], [3.493, 9.338, 11.22], [2.335, 11.67, 11.243], [-2.337, 6.998, 11.273], [-2.331, 11.676, 11.272], [-2.335, 16.34, 11.24], [-7.002, 11.664, 11.201], [2.334, 7.011, 11.203], [-0.005, 11.67, 10.125], [-4.662, 7.004, 10.125], [-4.654, 11.672, 10.123], [-4.662, 16.34, 10.122], [-0.007, 2.334, 10.121], [-0.014, 7.002, 10.123], [2.334, 10.504, 8.934], [-2.334, 5.836, 8.934], [-2.334, 10.504, 8.934], [-2.334, 15.172, 8.934], [-7.003, 10.504, 8.934], [2.334, 5.836, 8.934], [-2.334, 3.501, 8.934], [-2.334, 8.17, 8.934], [-2.334, 12.838, 8.934], [-7.003, 8.17, 8.934], [-7.003, 12.838, 8.934], [2.334, 8.17, 8.934], [-4.668, 4.668, 8.934], [-4.668, 9.337, 8.934], [-4.668, 14.005, 8.934], [0.0, 0.0, 8.934], [0.0, 4.668, 8.934], [0.0, 9.337, 8.934], [-0.0, 11.671, 7.685], [-4.668, 7.002, 7.685], [-4.668, 11.671, 7.685], [-4.668, 16.339, 7.685], [-0.0, 2.334, 7.685], [-0.0, 7.002, 7.685], [-3.548, 4.669, 6.643], [-3.548, 9.337, 6.643], [-3.548, 14.006, 6.643], [-8.217, 9.337, 6.643], [1.12, 4.669, 6.643], [1.12, 9.337, 6.643], [-1.12, 4.668, 6.643], [-1.12, 9.336, 6.643], [-1.12, 14.005, 6.643], [-5.788, 9.336, 6.643], [-5.788, 14.005, 6.643], [3.548, 9.336, 6.643], [-2.334, 2.334, 6.595], [-2.334, 7.002, 6.595], [-2.334, 11.671, 6.595], [-7.002, 7.002, 6.595], [-7.002, 11.671, 6.595], [2.334, 7.002, 6.595], [0.0, 11.671, 5.5], [-4.668, 7.002, 5.5], [-4.668, 11.671, 5.5], [-4.668, 16.339, 5.5], [0.0, 2.334, 5.5], [0.0, 7.002, 5.5], [1.103, 18.895, 15.801], [-1.274, 14.195, 15.796], [-0.304, 21.627, 15.507], [-2.677, 16.955, 15.824], [-6.31, 15.123, 15.725], [-4.098, 19.877, 15.634], [-7.903, 18.136, 15.738], [-5.593, 22.734, 15.761], [0.074, 11.5, 15.413], [2.43, 16.168, 15.873], [-1.111, 9.142, 15.802], [1.264, 13.842, 15.799], [-2.441, 11.869, 15.871], [-0.083, 16.538, 15.418], [-3.759, 14.644, 15.756], [-1.442, 19.239, 15.734], [-5.26, 17.516, 15.645], [-3.044, 22.273, 15.723], [-6.677, 20.426, 15.829], [-4.379, 25.089, 15.501], [-1.736, 10.521, 17.831], [0.569, 15.195, 17.827], [-3.171, 13.3, 17.822], [-0.818, 17.96, 17.811], [-4.559, 16.11, 17.812], [-2.222, 20.784, 17.748], [-5.953, 18.924, 17.795], [-3.626, 23.628, 17.781], [-7.385, 21.744, 17.815], [-5.011, 26.408, 17.817], [1.724, 17.52, 17.831], [-0.583, 12.847, 17.826], [0.33, 20.308, 17.816], [-1.966, 15.636, 17.812], [-5.724, 13.754, 17.78], [-3.396, 18.459, 17.793], [-7.129, 16.597, 17.752], [-4.79, 21.271, 17.811], [-8.532, 19.419, 17.813], [-6.179, 24.08, 17.824], [1.044, 18.924, 19.88], [-1.29, 14.255, 19.88], [-0.357, 21.724, 19.88], [-2.691, 17.056, 19.88], [-6.426, 15.189, 19.88], [-4.091, 19.857, 19.88], [-7.826, 17.99, 19.88], [-5.492, 22.658, 19.88], [0.11, 11.454, 19.88], [2.444, 16.122, 19.88], [-1.057, 9.12, 19.88], [1.277, 13.788, 19.88], [-2.457, 11.921, 19.88], [-0.123, 16.589, 19.88], [-3.858, 14.722, 19.88], [-1.524, 19.39, 19.88], [-5.258, 17.523, 19.88], [-2.924, 22.191, 19.88], [-6.659, 20.324, 19.88], [-4.325, 24.992, 19.88], [-1.757, 10.52, 21.962], [0.577, 15.189, 21.962], [-3.158, 13.321, 21.962], [-0.823, 17.99, 21.962], [-4.558, 16.122, 21.962], [-2.224, 20.791, 21.962], [-5.959, 18.924, 21.962], [-3.624, 23.592, 21.962], [-7.359, 21.724, 21.962], [-5.025, 26.393, 21.962], [1.744, 17.523, 21.963], [-0.59, 12.854, 21.963], [0.344, 20.324, 21.963], [-1.99, 15.656, 21.963], [-5.725, 13.788, 21.963], [-3.391, 18.457, 21.963], [-7.126, 16.589, 21.963], [-4.792, 21.258, 21.963], [-8.526, 19.39, 21.963], [-6.192, 24.059, 21.963]]}, "notes_on_the_results": {"known_limit": "The work to part is the strained film's, while the metal's surface energy is the unstrained one. The contact angle, the cap on the work of adhesion and any interface energy therefore mix the two, and may be biased where the strain changes the film's area by over 5%, as it does in this cell. The size of that bias wasn't calculated. "}, "run_times": ["search of a film's placings with PET-MAD (176 atoms): 170 s on 16 vCPUs (AMD EPYC).", "r²SCAN+rVV10 relaxation of a slab in our DFT code (176 atoms): 3,265 s on 60 vCPUs (AMD EPYC).", "r²SCAN+rVV10 relaxation of a slab in our DFT code, 5 runs (80 to 96 atoms): 69 to 554 s each on 16 vCPUs (AMD EPYC, Intel Xeon)."]}